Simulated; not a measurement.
{"formula": "CsPO3", "space_group": "Pnma", "property": "spin–orbit splittings at the band edges", "method": {"name": "r²SCAN with spin–orbit coupling", "program": "dft", "known_error": "In our tests on 11 semiconductors with no atom heavier than tellurium, r²SCAN's split-off energies were typically 5% under the measured ones (in Carrier and Wei, arXiv:cond-mat/0403409), while its gaps are usually too narrow, and its spin splittings have had only one test against measurement (Sakano et al., arXiv:1205.3005)."}, "notes": ["The bands, and so the gap, were made self-consistent with spin–orbit coupling, with no atom moved.", "The crystal has an inversion, which with time reversal keeps every level twofold, so no band's spins are split.", "Coordinates of k are in the reciprocal axes of the conventional cell.", "The remaining notes are on the crystal's structure and ground state.", "The gap in r²SCAN is typically 20 to 30% too narrow, by our tests."], "caution": "The crystal's structure or ground state is in some doubt; see the notes after the results.", "structure": {"cell": {"a": 4.588, "b": 6.522, "c": 13.247}, "sites": [["Cs", "4c", 0.2164, 0.25, 0.0969], ["P", "4c", 0.334, 0.25, 0.8219], ["O", "4c", 0.1724, 0.25, 0.7137], ["O", "8d", 0.2212, 0.5531, 0.3753]], "relaxed_in": "r²SCAN", "starting_structure": "a calculated one from the Materials Cloud three-dimensional crystals database, as copied in the data set Massive Atomic Diversity"}, "values": {"r²SCAN_gap_without_the_coupling_eV": 5.6, "r²SCAN_gap_with_the_coupling_eV": 5.6, "valence_top_at": "near k = (0.42, 0, 0)", "conduction_bottom_at": "Γ", "valence_spin_splitting_meV": 0, "valence_spin_splitting_coefficient_α_eV_Å": 0, "conduction_spin_splitting_meV": 0, "conduction_spin_splitting_coefficient_α_eV_Å": 0}, "ground_state": {"method": "r²SCAN", "program": "dft", "energy_above_hull_meV_per_atom": 13, "magnetic_order": "none"}, "notes_on_the_results": {"notes": ["Without the coupling, neither edge is a threefold level that lies clear of the other bands, so no split-off energy is given.", "The remaining notes are on the crystal's structure and ground state.", "The crystal lies 13 meV per atom above another structure of this formula, one from the Materials Project in space group P2_1/c."]}, "run_times": {"this_property": ["r²SCAN+SOC single point with band energies (20 atoms, 24 k-points, with a search for the band edges over many further k-points): 15 s on 16 vCPUs (AMD EPYC)."]}}